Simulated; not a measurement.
{"series": "Loss of F from BiFₙ as a radical, in the gas", "what_changes": "the number of ligands, n", "about": "These values are gathered from the members' own records, and the series may have further members that aren't given here. A pair of members is compared in the methods that have both. The methods disagree on it if two put it in opposite orders, each by more than any stated margin, and it's otherwise too close to tell if one is within that margin. Signs are counted likewise. A percentage is null where the mean size is within the margin. Agreement between methods doesn't show that they're right.", "quantities": [{"quantity": "the reaction's enthalpy at 298 K, in kJ/mol", "methods_and_checks": ["Single points, in Gaussian bases, on PBE0-D3(BJ) structures, with shared vibrational and spin–orbit terms. CCSD(T) is in a triple-zeta basis, with MP2's correction to quadruple zeta. A member may never have been made. The check that follows covers only the members that are marked as within it. On 36 measured main-group bond enthalpies (nearly all to H, halogens or alkyls, and none of them to Ga or In), ωB97M-V is off by a mean of 10 kJ/mol (3.1%), and passes the marks that were set beforehand."], "members": [{"member": "BiF3", "ωB97M-V": 426.8, "PBE0-D3(BJ)": 420.2, "r²SCAN-D4": 435.2, "ωB97M(2)": 430.4, "CCSD(T)": 426.8}, {"member": "BiF2", "note": "BiF has a degenerate ground state, whose spin–orbit lowering (about 32 kJ/mol to first order) is treated only roughly, and may be missed in part or wholly. Every method shares that error.", "ωB97M-V": 363.9, "PBE0-D3(BJ)": 355.9, "r²SCAN-D4": 368.9, "ωB97M(2)": 363.3, "CCSD(T)": 355.5}, {"member": "BiF", "note": "BiF has a degenerate ground state, whose spin–orbit lowering (about 32 kJ/mol to first order) is treated only roughly, and may be missed in part or wholly. Every method shares that error.", "ωB97M-V": 380.4, "PBE0-D3(BJ)": 372.2, "r²SCAN-D4": 383.7, "ωB97M(2)": 375.7, "CCSD(T)": 365.1}], "agreement": {"margin": 4.0, "all methods": {"on_each_member's_sign": {"agree": 3, "disagree": 0}, "on_each_pair's_order": {"agree": 3, "disagree": 0}}, "PBE0-D3(BJ) against ωB97M-V": {"on_each_member's_sign": {"agree": 3, "disagree": 0}, "on_each_pair's_order": {"agree": 3, "disagree": 0}, "mean_difference": -7.6, "mean_absolute_difference_as_percent_of_the_mean_size": 1.9, "mean_absolute_difference_in_changes_between_members_as_percent_of_their_mean_size": 2.5}, "r²SCAN-D4 against ωB97M-V": {"on_each_member's_sign": {"agree": 3, "disagree": 0}, "on_each_pair's_order": {"agree": 3, "disagree": 0}, "mean_difference": 5.57, "mean_absolute_difference_as_percent_of_the_mean_size": 1.4, "mean_absolute_difference_in_changes_between_members_as_percent_of_their_mean_size": 8.1}, "ωB97M(2) against ωB97M-V": {"on_each_member's_sign": {"agree": 3, "disagree": 0}, "on_each_pair's_order": {"agree": 3, "disagree": 0}, "mean_difference": -0.567, "mean_absolute_difference_as_percent_of_the_mean_size": 0.8, "mean_absolute_difference_in_changes_between_members_as_percent_of_their_mean_size": 13.2}, "CCSD(T) against ωB97M-V": {"on_each_member's_sign": {"agree": 3, "disagree": 0}, "on_each_pair's_order": {"agree": 3, "disagree": 0}, "mean_difference": -7.9, "mean_absolute_difference_as_percent_of_the_mean_size": 2.0, "mean_absolute_difference_in_changes_between_members_as_percent_of_their_mean_size": 24.3}}}, {"quantity": "the length of the bond that breaks, in Å", "methods_and_checks": ["Relaxed in PBE0-D3(BJ), in the DFT code. On 33 measured gas-phase bond lengths, PBE0-D3(BJ) is off by a mean of 0.009 Å (0.5%), and passes the marks that were set beforehand."], "members": [{"member": "BiF3", "PBE0-D3(BJ)": 1.986}, {"member": "BiF2", "PBE0-D3(BJ)": 2.004}, {"member": "BiF", "PBE0-D3(BJ)": 2.021}]}]}